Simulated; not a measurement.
{"formula": "SrMgF4", "space_group": "Cmc2_1", "property": "surface energy and band edges", "of": {"face": "(1 1 0)", "termination": "F, with Sr at 0.28 Å beneath it as cut"}, "method": {"name": "r²SCAN on a slab, with HSE06 for the band edges that are marked so", "program": "dft", "known_error": "In our tests on ten faces, ionisation energies were on average 0.4 eV off in HSE06 and 0.8 in r²SCAN, and up to 1.1 and 1.7 too low (MgO), and seven faces' affinities 0.3 and 0.4 eV off on average, and up to 0.9 and 1.2; the surface energy is untested."}, "notes": ["The band edges are the crystal's own, and leave out the face's states in the gap.", "The cut breaks 14.3 Sr–F (2.48 to 2.73 Å) and 4.8 Mg–F (1.97 Å) bonds per nm², for the two new faces together.", "The slab is bare and stoichiometric. A learned potential (PET-OMat) chose its cut and starting positions, from which r²SCAN relaxed it, with its middle held. A reconstruction may have been missed.", "The remaining notes are on the crystal's structure and ground state.", "The gap of a halide in r²SCAN is typically 25 to 35% too narrow, by our tests."], "caution": "Some of these results are doubtful; see the notes after them.", "structure": {"cell": {"a": 3.942, "b": 14.403, "c": 5.61}, "sites": [["Sr", "4a", 0, 0.1578, 0], ["Mg", "4a", 0, 0.4156, 0.0532], ["F", "4a", 0, 0.0844, 0.5743], ["F", "4a", 0, 0.2984, 0.2457], ["F", "4a", 0, 0.3384, 0.7684], ["F", "4a", 0, 0.4659, 0.3888]], "relaxed_in": "r²SCAN", "starting_structure": "a measured one from the Crystallography Open Database", "slab": {"atoms": 60, "thickness_A": 19.0, "surface_cell": {"a": 5.61, "b": 7.47, "gamma": 90.0}}}, "values": {"surface_energy_J_per_m2": 0.77, "ionisation_energy_eV": 7.86, "electron_affinity_eV": 0.11, "ionisation_energy_hse06_eV": 8.94, "electron_affinity_hse06_eV": -0.19, "filled_surface_states_above_valence_top_eV": 0.53, "tensile_surface_stress_averaged_over_directions_N_per_m": 0.3, "outer_atoms_move_out_from_slab_middle_A": {"F": -0.06}}, "ground_state": {"method": "r²SCAN", "program": "dft", "energy_above_hull_meV_per_atom": 18, "magnetic_order": "none"}, "notes_on_the_results": {"notes": ["The slab's lowest empty level lies 0.5 eV below the crystal's conduction band. It isn't counted as a state of the face, since it is bound by under 0.7 eV, if at all, and so probably spreads into the vacuum.", "The gap is wider than any in our tests, so the band edges may be off by more than in those."]}, "run_times": {"this_property": ["The learned potential PET-OMat, first guess at the structure, which DFT may not use (12 atoms): 11 s on 4 vCPUs (AMD EPYC).", "The learned potential PET-OMat, screening and relaxations of candidate slabs, 4 runs (at most 128 atoms): from 59 s (1 face) to 7.6 min (14 faces) on 16 vCPUs, summing to 12 min.", "r²SCAN relaxation in a fixed cell (24 atoms, 15 k-points, cell with vacuum, 6 steps): 18 s on 4 vCPUs (AMD EPYC 9R45).", "r²SCAN relaxation in a fixed cell, 5 runs (cell with vacuum): from 23 s (36 atoms, 9 k-points, 5 steps) to 79 s (108 atoms, 6 k-points, 5 steps) on 16 vCPUs (AMD EPYC), summing to 3.5 min.", "r²SCAN single point, 9 runs: from 7 s (12 atoms, 96 k-points) to 59 s (36 atoms, 24 k-points, cell with vacuum) on 4 vCPUs (AMD EPYC), summing to 3.5 min.", "r²SCAN single point, 7 runs: from 15 s (36 atoms, 12 k-points, cell with vacuum) to 6.0 min (60 atoms, 84 k-points, cell with vacuum) on 16 vCPUs (AMD EPYC), summing to 11 min.", "r²SCAN single point with band energies, 3 runs (cell with vacuum): from 57 s (36 atoms, 24 k-points, bands at 33 k-points) to 2.8 min (108 atoms, 8 k-points, bands at 18 k-points) on 16 vCPUs (AMD EPYC), summing to 4.9 min.", "r²SCAN single point with band energies, 2 runs (12 atoms, bands at 1 k-point): 7 s (36 k-points) and 7 s (48 k-points) on 4 vCPUs (AMD EPYC).", "HSE06 single point with band energies (12 atoms, 36 k-points, bands at 3 k-points): 20 s on 16 vCPUs (AMD EPYC).", "HSE06 single point, 3 runs (cell with vacuum): from 2.0 min (24 atoms, 12 k-points) to 16 min (72 atoms, 3 k-points) on 16 vCPUs (AMD EPYC), summing to 23 min.", "Together these used 15 vCPU-hours.", "These runs were for 4 cuts of its faces together."]}}